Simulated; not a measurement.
{"material": "amorphous Zn₅₂Ga₃₈Si₁₀ oxide", "nominal_atomic_percent": {"Ga": 16.59, "O": 56.33, "Si": 4.37, "Zn": 22.71}, "how_its_cells_were_made": "The learned potential PET-MAD-S 1.6 cooled 6 melts of about 96 atoms (starting temperature 2900 to 3300 K) at 63 to 73 K/ps, with its pressure corrected to DFT's, to 45% of their starting temperature, and then to 300 K in a few ps. VASP, in r²SCAN+rVV10 without spin, then relaxed each glass's atoms and volume at 0 K. Springs kept the hot anions from pairing. So fast a quench leaves more disorder than a real glass has, and the composition may really crystallise or unmix.", "cell": "Number 3 of 6. One cell's values scatter about the glass's.", "atoms_in_the_cell": {"Ga": 16, "O": 54, "Si": 4, "Zn": 22}, "structure": {"method": "A learned potential's quench, last relaxed in r²SCAN+rVV10 by our DFT code.", "cubic_cell_side_angstrom": 10.553, "positions_angstrom": {"Ga": [[0.41, 4.97, 5.42], [2.37, 4.81, 9.63], [3.31, 8.11, 9.6], [8.37, 5.36, 3.51], [6.25, 1.47, 0.92], [4.88, 5.1, 7.95], [0.35, 8.23, 6.44], [7.69, 5.07, 6.23], [3.23, 1.86, 10.53], [1.68, 7.44, 1.28], [6.72, 9.17, 10.14], [5.6, 6.55, 3.53], [9.15, 6.74, 0.66], [6.4, 2.54, 6.27], [1.36, 0.43, 5.31], [4.53, 4.22, 1.54]], "O": [[2.24, 8.96, 8.43], [0.66, 4.26, 9.39], [9.67, 10.18, 3.0], [7.5, 0.29, 10.48], [6.21, 4.15, 7.12], [3.29, 4.16, 2.93], [7.94, 3.13, 5.44], [1.55, 5.99, 2.42], [1.36, 8.63, 2.76], [0.03, 10.44, 0.3], [5.95, 8.8, 1.25], [2.75, 6.45, 10.27], [0.76, 6.45, 6.68], [7.34, 2.9, 0.01], [5.49, 5.77, 1.83], [2.39, 1.51, 8.93], [9.21, 5.52, 5.15], [6.5, 8.05, 3.96], [2.81, 8.84, 0.66], [10.23, 0.86, 5.81], [1.84, 1.79, 1.18], [8.83, 4.93, 0.28], [9.56, 8.39, 5.14], [0.17, 7.51, 0.22], [0.46, 3.61, 6.82], [4.28, 9.97, 3.42], [5.38, 2.11, 4.88], [5.72, 5.34, 9.54], [0.25, 3.64, 4.01], [1.75, 9.17, 5.59], [7.18, 9.37, 8.26], [7.31, 6.85, 6.96], [4.97, 9.86, 7.02], [2.78, 1.24, 6.23], [2.21, 5.25, 4.99], [5.14, 8.15, 9.4], [7.83, 7.52, 10.15], [10.03, 8.73, 7.95], [7.29, 10.09, 5.7], [8.82, 4.63, 7.94], [9.76, 2.26, 8.75], [8.96, 6.78, 2.5], [4.4, 6.56, 6.94], [6.72, 5.39, 4.45], [9.65, 2.36, 1.14], [4.68, 0.74, 0.2], [7.1, 0.83, 2.52], [8.01, 3.83, 2.54], [3.75, 6.82, 3.71], [5.39, 2.72, 1.99], [3.54, 3.72, 0.05], [1.95, 0.99, 3.67], [6.71, 1.32, 7.63], [3.12, 4.44, 7.92]], "Si": [[2.68, 5.57, 3.48], [10.18, 3.76, 8.24], [8.54, 3.5, 1.03], [6.52, 10.33, 7.1]], "Zn": [[3.88, 1.09, 4.37], [8.92, 0.42, 1.43], [2.89, 8.7, 3.99], [7.45, 4.66, 9.32], [4.23, 9.79, 1.47], [1.07, 10.5, 2.06], [2.28, 2.73, 7.36], [0.49, 9.13, 9.54], [8.07, 1.49, 9.09], [9.0, 10.34, 4.8], [1.54, 2.8, 2.85], [9.73, 2.55, 5.14], [3.14, 10.5, 7.69], [8.48, 7.74, 8.25], [10.07, 8.24, 3.25], [6.31, 9.71, 3.11], [5.54, 7.94, 7.46], [0.44, 1.7, 10.26], [5.78, 6.84, 0.27], [2.61, 6.25, 6.68], [6.68, 2.59, 3.5], [7.7, 7.96, 5.4]]}}, "density": {"method": "The volume that VASP's r²SCAN+rVV10 gave after the learned potential's quench.", "known_error": "It was 4% from the measured density (root mean square) in 45 oxide glasses and dense films.", "g_per_cm3": 4.99}, "thermal_conductivity": {"method": "Calculated by the harmonic theory of Allen and Feldman, in r²SCAN+rVV10 without spin, by our plane-wave PAW DFT code. That relaxed the cell's atoms again at its volume, to 0.003 eV/Å, and found its force constants by perturbation theory, at 500 eV and Γ. They were interpolated to 4×4×4 wavevectors, with the long-ranged forces of the Born charges. A mode's diffusivity sums its couplings to the others by the heat flux, and we gave that sum's delta function a Gaussian's standard deviation of 1.1 meV, which is four spacings of the lower half of the modes. The modes have Bose–Einstein statistics, and the structure is frozen at every temperature. Anharmonicity, the long free paths of sound waves, any electrons' heat and a film's interfaces are left out.", "known_error": "It usually reads low, and it failed its check on films. For about 55 bulk oxide glasses at room temperature, it gave a median 0.8 of the measured value, and 0.65 to 1.1 for eight in ten. About a quarter of those were measured as diffusivities, which we multiplied by our own heat capacities. For 19 oxide and nitride films the median was 0.8 too, but that range was 0.5 to 1.6, and it predicted the changes between one laboratory's films no better than assuming none. In–Zn and In–Ga–Zn oxides read 0.45 to 0.75, and no oxide of Hf or Zr could be checked. Other temperatures are nearly unchecked, and the cold values can be much lower still, as Si₃N₄'s was at 100 K.", "at_300_k_w_per_m_k": 0.742, "along_x_y_and_z_at_300_k_w_per_m_k": [0.766, 0.729, 0.732], "by_temperature_w_per_m_k": {"100 K": 0.443, "150 K": 0.569, "200 K": 0.65, "250 K": 0.705, "300 K": 0.742, "400 K": 0.789, "500 K": 0.814, "600 K": 0.829}}, "dielectric_response": {"method": "Perturbation theory in r²SCAN+rVV10 by our DFT code, on a shifted 2×2×2 mesh, with the ions' part from the harmonic modes at Γ. One soft mode can dominate that part in a cell.", "known_error": "These weren't themselves checked against measurements. In 356 oxide cells both constants were a median 2% above those of a method in VASP, whose static constant erred by about 25% against measured oxides. That one was 1.6 to 1.8 times too high for five of nine films with much La or Zr, and only 0.4 to 0.6 of the four highest measured constants, those of Nb₂O₅, SrTa₂O₆, LaLuO₃ and a bismuth borate.", "electronic_dielectric_constant": 3.55, "static_dielectric_constant": 10.6, "mean_born_charges_e": {"Ga": 2.86, "O": -1.94, "Si": 3.18, "Zn": 2.1}}, "run_times": ["r²SCAN+rVV10 relaxation, perturbation theory with a field and Allen–Feldman sums in our DFT code (96 atoms): 511 s on 16 vCPUs (AMD EPYC)."]}